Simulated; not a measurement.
{"formula": "BiTa3O9", "space_group": "P2_1/m", "property": "Seebeck coefficient against doping and temperature", "of": {"carriers": "holes"}, "method": {"name": "Boltzmann equation at a constant relaxation time, on HSE06's bands with spin–orbit coupling, as our own script fitted them to its levels and r²SCAN's", "program": "The DFT code and BoltzTraP2 26.3.1", "known_error": "In our only tests with gaps over 1 eV in r²SCAN, on three oxides and TiCoSb, whose gaps reach 2.2 eV, it fell short of all 14 measured coefficients, typically by a third. Our checks add no k-points between the lines that a note describes, so a value can occasionally be off by several times what they show, above all where many bands cross near an edge, as in a supercell."}, "notes": ["Each mass is that of one parabolic band with as many holes and the same conductivity or Seebeck coefficient.", "The values without an axis are for grains of all orientations side by side. In so low a symmetry the axes are the conductivity's principal ones, which are found anew at each doping and temperature.", "While one sign of carrier conducts, the coefficient depends on how the relaxation time changes with energy, and not on its length. The second set of values has scattering in proportion to the density of states, which in doped crystals missed measurements by more, nearly always falling short, and sometimes had the wrong sign.", "The highest power factor is sought among the dopings of 10¹⁷ to 10²¹ per cm³ that give the coefficient the carriers' own sign, and leave the Fermi level within 0.5 eV of the gap.", "Doping only moves the Fermi level in the static crystal's bands, which is crude at 10²¹ per cm³. Phonon drag and polarons are left out, and whether the crystal can be so doped or so heated isn't calculated.", "The remaining notes are on the crystal's structure and ground state.", "With spin–orbit coupling a gap in r²SCAN is usually too narrow, so it needn't be nearer the real one than the gap without."], "structure": {"cell": {"a": 5.393, "b": 7.545, "c": 8.25, "beta": 92.55}, "sites": [["Bi", "2e", 0.0409, 0.25, 0.438], ["Ta", "2a", 0, 0, 0], ["Ta", "4f", 0.4729, 0.0062, 0.6995], ["O", "2e", 0.087, 0.25, 0.9838], ["O", "2e", 0.3518, 0.25, 0.6601], ["O", "2e", 0.435, 0.25, 0.3122], ["O", "4f", 0.1573, 0.5563, 0.789], ["O", "4f", 0.2664, 0.537, 0.4681], ["O", "4f", 0.3176, 0.55, 0.1228]], "relaxed_in": "r²SCAN", "starting_structure": "a calculated one from the Alexandria database"}, "values": {"net_doping_per_cm3": [1e+18, 1e+19, 1e+20, 1e+21], "seebeck_coefficient_microvolt_per_K": {"300 K": [638, 440, 247, 85], "600 K": [719, 521, 324, 136], "900 K": [758, 559, 361, 167]}, "seebeck_coefficient_with_scattering_by_density_of_states_microvolt_per_K": {"300 K": [582, 384, 193, 50], "600 K": [670, 472, 276, 100], "900 K": [718, 520, 323, 135]}, "seebeck_coefficient_by_axis_microvolt_per_K": {"best conducting": {"300 K": [640, 442, 250, 91], "600 K": [722, 524, 327, 136], "900 K": [754, 556, 358, 159]}, "second": {"300 K": [649, 451, 255, 86], "600 K": [725, 527, 329, 140], "900 K": [767, 569, 371, 178]}, "third": {"300 K": [619, 421, 227, 64], "600 K": [699, 501, 304, 123], "900 K": [748, 549, 352, 163]}}, "conductivity_over_relaxation_time_1e18_per_ohm_m_s": {"300 K": [0.014, 0.14, 1.4, 12], "600 K": [0.012, 0.12, 1.2, 11], "900 K": [0.01, 0.1, 1.0, 8.9]}, "conductivity_over_relaxation_time_by_axis_1e18_per_ohm_m_s": {"best conducting": {"300 K": [0.02, 0.2, 2.0, 18], "600 K": [0.017, 0.17, 1.7, 15], "900 K": [0.014, 0.14, 1.4, 13]}, "second": {"300 K": [0.014, 0.14, 1.4, 13], "600 K": [0.013, 0.13, 1.2, 11], "900 K": [0.011, 0.11, 1.1, 9.8]}, "third": {"300 K": [0.0091, 0.091, 0.87, 5.9], "600 K": [0.0065, 0.064, 0.63, 4.9], "900 K": [0.005, 0.05, 0.49, 4.2]}}, "fermi_level_below_the_valence_band_top_eV": {"300 K": [-0.13, -0.07, 0.0, 0.1], "600 K": [-0.31, -0.19, -0.07, 0.08], "900 K": [-0.52, -0.34, -0.16, 0.04]}, "conductivity_mass_in_electron_masses": {"300 K": [2.0, 2.0, 2.0, 2.3], "600 K": [2.3, 2.3, 2.4, 2.7], "900 K": [2.8, 2.8, 2.8, 3.2]}, "seebeck_mass_in_electron_masses": {"300 K": [3.1, 3.1, 3.1, 3.0], "600 K": [2.9, 2.9, 2.9, 2.6], "900 K": [2.6, 2.6, 2.6, 2.4]}, "highest_power_factor_over_relaxation_time_1e10_W_per_m_K2_s": {"300 K": 11, "600 K": 21, "900 K": 25}, "doping_at_that_power_factor_per_cm3": {"300 K": 4e+20, "600 K": 6e+20, "900 K": 8e+20}, "seebeck_coefficient_at_that_power_factor_microvolt_per_K": {"300 K": 148, "600 K": 175, "900 K": 186}, "gap_of_these_bands_eV": 4.04}, "ground_state": {"method": "r²SCAN", "program": "dft", "energy_above_hull_meV_per_atom": 11, "magnetic_order": "none"}, "notes_on_the_results": {"notes": ["The bands are r²SCAN's, corrected by a fit to HSE06's own levels at 36 k-points. Near the edges the fit misses a point that is left out of it by about 4 meV, on average.", "The bands have a gap of 4.04 eV, against a gap of 3.22 eV in r²SCAN with spin–orbit coupling.", "Within 0.3 eV of their top, the valence bands have maxima at the zone-boundary point k = (0.5, 0, 0) (one valley), at the zone-boundary point k = (0, 0, 0.5) (one valley, 0.01 eV lower) and at a point near k = (0.22, 0, 0.08) (2 valleys, 0.24 eV lower). Here k is in the reciprocal axes of the conventional cell. Valleys with a barrier of under 15 meV between them count as one. Where two bands cross, the interpolation can make the crossing look like a valley.", "The sums count the calculated bands' states within 1.2 eV of the band edges, with BoltzTraP2's limit on the Fermi function's argument (fd._FD_XMAX) set to 60. For the second set, our script finds the mean squared velocity at each energy in bins of 0.005 meV, on up to eight randomly shifted k-meshes.", "BoltzTraP2 interpolated the bands from 1,026 k-points that symmetry leaves distinct, and misses further points near the edges by about 2 meV. The crystal's lattice planes lie up to 8.2 Å apart, so each k-point near a band edge was put on a line of 16 across the zone, at right angles to those planes. As a check, the sums were repeated with lines of half as many, and with a Fourier series that is smoother from one line to the next, each time with other random shifts. That changes the given tables of Seebeck coefficients and conductivities by 1% or less, with a coefficient's size taken as at least 86 μV/K and at most 500.", "The remaining notes are on the crystal's structure and ground state.", "Without spin–orbit coupling, a wide gap in r²SCAN of an oxide of Bi is typically within about 10% of the measured edge of absorption."]}, "run_times": {"this_property": ["r²SCAN+SOC single point with band energies, 7 runs (26 atoms, 24 k-points): from 17 s (bands at 6 k-points) to 66 s (bands at 61 k-points) on 16 vCPUs (AMD EPYC), summing to 5.0 min.", "Gaussian-process model of a hybrid's correction to the bands, 3 runs: 2 to 3 s each on 4 vCPUs (AMD EPYC), summing to 7 s.", "HSE06+SOC single point with band energies, 4 runs (26 atoms, 12 k-points, light settings): from 64 s (bands at 6 k-points) to 80 s (bands at 9 k-points) on 32 vCPUs (AMD EPYC), summing to 4.8 min.", "r²SCAN+SOC single point with band energies, 12 runs (26 atoms, 24 k-points): from 70 s to 3.8 min (both of those: bands at 67 k-points) on 16 vCPUs (Intel Xeon), summing to 28 min.", "BoltzTraP2, band interpolation and Boltzmann transport, 3 runs (26 atoms, 16 bands): from 33 s (522 irreducible k-points) to 38 s (1,026 irreducible k-points) on 4 vCPUs (Intel Xeon), summing to 1.8 min.", "BoltzTraP2, band interpolation and search for valleys (26 atoms, 16 bands, 226 irreducible k-points): 4 s on 4 vCPUs (Intel Xeon).", "Together these used 12 vCPU-hours."]}}